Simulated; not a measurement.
{"formula": "Cs2GeCl6", "space_group": "Fm-3m", "property": "point defect", "of": {"defect": "As on Ge's site"}, "method": {"name": "r²SCAN+rVV10 supercell at one k-point, searched from several starting structures in PBEsol, corrected for its size, and set against HSE06's band edges", "program": "VASP 6.6.1, with our DFT code for the band edges and the permittivity, and pydefect 0.10.1 for the correction"}, "notes": ["Charges from +1 to −1 were calculated, in a supercell of 54 atoms whose images lie 12.4 Å apart. There, at one mean-value k-point, away from Γ, VASP relaxed eleven defect structures with PBEsol, and then, with r²SCAN+rVV10, the best at each charge that the defect held. A relaxation stops, often at its first step in the second functional, once it is predicted to gain under 4 meV more in the first or 8 meV in the second, and that gain is counted. One that runs out of steps may have up to 50 meV left. The size correction (after Kumagai and Oba) uses a static permittivity of 5.0.", "The remaining notes are on the crystal's structure and ground state.", "The gap of a halide in r²SCAN+rVV10 is typically 25 to 35% too narrow, by our tests."], "caution": "Some of these results are doubtful; see the notes after them.", "structure": {"cell": {"a": 10.147}, "sites": [["Cs", "8c", 0.25, 0.25, 0.25], ["Ge", "4a", 0, 0, 0], ["Cl", "24e", 0.2281, 0, 0]], "relaxed_in": "r²SCAN+rVV10", "starting_structure": "a measured one from the Crystallography Open Database"}, "values": {"host_band_gap_eV": 3.46, "stable_charges": [1, 0, -1], "transition_levels": [{"charges": "+1/0", "above_valence_band_eV": 1.26, "below_conduction_band_eV": 2.2}, {"charges": "0/-1", "above_valence_band_eV": 2.23, "below_conduction_band_eV": 1.24}], "formation_energy_with_fermi_level_at_valence_band_top_eV": {"+1": -0.53, "0": 0.73, "-1": 2.96}, "formation_energy_with_fermi_level_in_mid_gap_eV": 0.73, "growth_for_these_energies": {"favours_the_defect": "most", "chemical_potentials_from_elements_at_0_K_eV": {"As": -0.63, "Ge": -1.53}, "in_equilibrium_with": ["Cl₂ gas at 1000 K and 1 bar", "solid CsCl from the Materials Project", "solid Cs₃As₂Cl₉ from the Materials Project"]}, "unpaired_electrons": {"+1": 0, "0": 1, "-1": 0}, "capture_of_a_carrier": {"charge_before": 1, "captures": "electron", "zero_phonon_line_eV": 2.2, "relaxation_energy_eV": 0.81, "mean_phonon_energy_meV": 36, "huang_rhys_factor": 22.3, "classical_barrier_to_nonradiative_capture_eV": 0.59, "emission_peak_if_radiative_eV": 1.39, "emission_width_at_300_K_eV": 0.52}}, "ground_state": {"method": "r²SCAN+rVV10", "program": "our DFT code", "energy_above_hull_meV_per_atom": 0, "magnetic_order": "none"}, "notes_on_the_results": {"notes": ["Aligned by the mean electrostatic potential, HSE06's valence-band top lies 0.61 eV below r²SCAN+rVV10's, and its conduction-band bottom 0.34 eV above r²SCAN+rVV10's, whose gap is 2.52 eV with the supercell's settings. Unless it is said below, a deep level stays put while those edges move, so its depth changes by that edge's shift.", "At a charge of +1, it has 6 Cl at 2.27 Å, where Ge had 6 Cl at 2.32 Å. At a charge of 0, with one unpaired electron and 98% of the atoms' spin on one As and six Cl, it has 6 Cl at 2.38 Å, where Ge had 6 Cl at 2.32 Å. At a charge of −1, it has 6 Cl at 2.51 Å, where Ge had 6 Cl at 2.32 Å.", "At a charge of +1 the defect can capture an electron from the conduction-band bottom, which frees 2.20 eV. The atoms then move, by 3.3 amu^½ Å in mass-weighted distance, and give 0.81 eV to phonons, so the emission peaks at 1.39 eV. Of that relaxation, 0.25 eV is the correction for the cell's size, mostly for the ions' polarisation beyond it. The motion and its forces are only those within the cell. By the forces that set off that motion, the phonons' mean energy is 36 meV, and so the Huang–Rhys factor is 22. That makes the band 0.41 eV wide at half its height in the cold, and 0.52 eV at 300 K. The two states' parabolas cross 0.59 eV up, which is the classical barrier to capture without light. Any error in HSE06's gap passes into these energies. Stiff modes rule the phonons' mean energy, so the Huang–Rhys factor is a lower bound. The electron is taken from its band's edge, though by this method it first traps itself in this crystal, by 0.39 eV, which would lower the zero-phonon line by as much. In our tests in GaN, this method's emission peaks were 0.15 to 0.9 eV too low.", "Cl₂ is taken as no richer than at 1000 K and 1 bar, and all else is at 0 K. With the Fermi level less than 0.53 eV above the valence-band top, or less than 0.50 eV below the conduction-band bottom, its energy is below zero, so it would form until it had pushed the Fermi level back.", "Only the nearest neighbours are listed, so longer bonds may be left out. HSE06 often makes so wide a gap too narrow, by a few tenths of an eV or, in the widest, by over 2 eV, so levels may lie further from one edge or both than is given, and one just inside the true gap may be missed. The edges' error also passes into the formation energies of charged states, and of those with a shallow or localised carrier."], "on_the_method": {"known_error": "Twenty donors' levels were 0.15 eV from measured ones on average, but the seven deeper than 0.1 eV were 0.4 off and the worst 1.4; formation energies were 0.5 eV off for Schottky and Frenkel pairs, nearly all in halides, and a like calculation of neutral oxygen vacancies was 0.8 eV off."}}, "run_times": {"this_property": ["Our DFT code, r²SCAN single point, 2 runs (9 atoms): 6 s (4×4×4 k-mesh) and 7 s (6×6×6 k-mesh) on 4 vCPUs (AMD EPYC).", "Our DFT code, r²SCAN single point with band energies, 2 runs (9 atoms, 4×4×4 k-mesh): 6 s (bands at 20 k-points) and 6 s (bands at 2 k-points) on 4 vCPUs (AMD EPYC).", "Our DFT code, HSE06 single point (9 atoms, 4×4×4 k-mesh): 11 s on 16 vCPUs (AMD EPYC).", "Our DFT code, r²SCAN single point with band energies (9 atoms, 4×4×4 k-mesh, bands at 4 k-points): 7 s on 4 vCPUs (Intel Xeon).", "Our DFT code, r²SCAN DFPT Γ-point phonons, permittivity and Born charges with their ground state (9 atoms, 4×4×4 k-mesh, further k-points of its own for the field's response): 11 s on 16 vCPUs (AMD EPYC).", "pydefect, finite-size charge corrections, 11 runs: 2 to 3 s each on 4 vCPUs (AMD EPYC), summing to 24 s.", "Its runs, timed or not, include those on the perfect crystal, and any on an element, but not those behind its hull of competing phases."]}}